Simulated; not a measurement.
{"property": "core-level binding energies and their shifts (XPS)", "surface": "Si(100)-(2×1), with one Cl on each dimer atom", "species": "AlMe3 (trimethylaluminium), after a reaction on the surface. It is split into C2H6AlCl (with Cl from the slab, with no bond to the surface) and CH3 (bonded to the surface's Si). Within the adsorbate 1 Al–C bond opened. Within the slab 1 Si–Cl bond opened.", "structure_from": "r²SCAN+rVV10 in our DFT code relaxed it, after a search with a learned potential. That search was for the whole adsorbate and met this product on the way, so other products may lie lower, and the barrier to it wasn't calculated. In that functional it lies at -1.43 eV from the clean slab and the free adsorbate.", "series": ["Core levels of the products of the adsorption of the methylaluminium chlorides on Si(100)-(2×1), with one Cl on each dimer atom, changing the number of Cl", "Core levels of the products of the adsorption of compounds of Al on Si(100)-(2×1), with one Cl on each dimer atom, changing the ligands", "Core levels of the products of the adsorption of the compounds MMe3 on Si(100)-(2×1), with one Cl on each dimer atom, changing the central atom M", "Core levels of the products of the adsorption of AlMe3 on the Cl-ended (100) faces of Si and Ge, changing the share of Ge", "Core levels of the products of the adsorption of AlMe3 on Si(100), changing how the surface is ended"], "slab": "The slab was cut from the bulk crystal, with 7 atomic layers and an H-capped back. The lowest 2 layers and their H are held. Here its cell has 56 Si, 25 H, 8 Cl, Al and 3 C in all, on 1.18 nm², which makes 0.85 of the added species per nm².", "definition": "A binding energy is the energy that takes one electron out of that atom's core shell, with the other electrons relaxed and the nuclei held, as in the main line of an X-ray photoelectron spectrum (XPS). It counts from the clean face's vacuum level, with the substrate's own lines held where they are on the clean face, as spectra are aligned in practice. A measured spectrum counts from the sample's Fermi level, and so lies several eV lower, so it's the distances between the lines here, the substrate's included, that compare with one. A shift is this line less the other, so that a positive one is a higher binding energy. Its initial-state part is the change in the depth of the shell's Kohn–Sham level without a hole, and its final-state part is the rest, which is negative where the hole is better screened. Satellites, multiplets and vibrations are left out.", "method": "Plane-wave PAW DFT in VASP 6.6.1, in r²SCAN, HSE06 and PBEsol, all on that one structure, with a cutoff of 450 eV, real-space projectors, Gaussian smearing of 0.05 eV, a shifted 2×2 mesh, and the Coulomb kernel cut off across the vacuum. The PAW files are Si_GW, H, Cl_GW, Al_GW and C. Each energy is the difference of two self-consistent total energies, with and without the hole (ΔSCF). The hole is spherical and has no spin, and the rest of the core is frozen. The runs have no spin. The electron leaves the slab. Our own classical correction turns the thin slab, with a hole in every cell, into a thick solid with one hole. It treats the hole as a charge in a layered dielectric (after Komsa and Pasquarello, Phys. Rev. Lett. 110, 095505, 2013), whose permittivity is the slab's own answer to a field in r²SCAN. With a hole the bands' fillings are held, with few or no empty bands, so VASP's warnings of too few bands and of their order are expected. The energy is minimised until a step gains under 3 meV, or for at most 16 steps (twice, if those still gain over 30), in PBEsol from the ground state's orbitals, and then in each other functional from the last one's. That aims at the state which grows out of the ground state, though where the hole pulls an empty level down, electrons can drift into it. HSE06 took one point of that mesh, plus r²SCAN's change from there to the whole mesh. Charges are Bader's, from critic2, and count the hole's own. They're only a rough guide to a shift, since a hole makes its atom's basin swell, and the border between two atoms of one element moves easily. So a species' gain of Bader electrons overstates what the hole draws from the slab, most of all where its atom is bonded to the surface. A bond here is a distance within about 0.4 Å of the sum of two covalent radii. For H that is 0.3 Å, so a line's fragment may be named without an H that bridges to the surface.", "scale": "The calculation gives only differences, so each functional is made to match one measured line of each element, which no shift depends on: Al 2p3/2 at 72.7 eV from the Fermi level in aluminium (as given by Preobrajenski et al., 2021), with HSE06 made to match r²SCAN on AlCl3 gas instead; C 1s at 290.84 eV in CH4 gas (as given by Wang and Chong, 2025); Si 2p3/2 at 107.1 eV in SiH4 gas (our estimate from the 107.3 eV that Ozaki et al., 2016 give for Si 2p, which we take for the doublet's centre); Cl 2p3/2 at 207.39 eV in HCl gas (as given by Beach, 1985). ", "known_errors": "Our lab check was on bare and ended faces of Si, Ge, diamond and SiC, small organic molecules on Si and Ge, and bare III–V faces. r²SCAN missed 31 measured shifts between two lines of one element in one sample by 0.12 eV on average, or 25% of their mean size (HSE06 by 0.12 eV and PBEsol by 0.14 eV), and by 0.6 at most, and had the right sign in 24 of the 25 of 0.2 eV or more. It missed 6 distances between lines of unlike elements by 0.17 eV on average, or 0.06% (HSE06 by 0.16 eV and PBEsol by 0.24 eV), and by 0.3 at most. In a change of those from one species or surface to another it missed by 0.23 eV, or 25% of the changes' mean size. That met our own marks. It had no case like this one, with such a species on this sort of substrate, so these values' errors may be larger. The scale of Al is set in a metallic crystal, and carries over to other materials less well. On such scales r²SCAN's binding energies of gases were off from measurements by -0.1 to +0.1 eV for Sn, -1.2 to -0.3 eV for Ti, -1.1 to -0.3 eV for Cr, +0.3 to +0.4 eV for Fe and +0.2 to +0.9 eV for Co (at most 0.3%), and no other element was tested. A distance between such a line and another element's has that error too, and shifts between like compounds should be surer. On the molecules by which we chose the PAW files, r²SCAN's shifts differed on average from those of all-electron PySCF, whose whole core relaxes, by 0.15 eV for Al (6%; 6 molecules; 0.09 eV in the final-state part alone), 0.05 eV for C (1%; 10 molecules; 0.03 eV in the final-state part alone), 0.18 eV for Si (7%; 6 molecules; 0.11 eV in the final-state part alone) and 0.09 eV for Cl (3%; 7 molecules; 0.03 eV in the final-state part alone). In tests on a few insulators and semiconductors, a line moved by 0.03 eV on average and 0.16 at most with the holes twice as far apart, at the same coverage (21 holes, in PBEsol); by 0.03 eV on average and 0.10 at most with a thicker slab (9 holes, in PBEsol); by 0.01 eV on average and 0.08 at most with a finer k-mesh (15 holes, in PBEsol); by 0.03 eV on average and 0.13 at most with a cutoff of 600 eV and exact projectors (9 holes, in r²SCAN). No shift of a surface species from a free molecule was checked against measurements, and such a one also has the error of the face's vacuum level. The lines are for this coverage, and include the field of the species in the other cells. In three PBEsol tests outside metals, a quarter of the coverage moved a line by 0.14 to 0.37 eV, or 14 to 27% of the species' change to the vacuum level. A line also depends on its structure: bonds 0.02 Å shorter moved one molecule's Hf 4f by 0.22 eV.", "substrate": {"about": "Its own lines are of a hole on one atom near the clean slab's middle, which is only 6 Å under its outermost atoms, moved by their initial-state shifts to the mean of that element's atoms there.", "binding_energy_eV": {"Si 2p3/2": {"r²SCAN": 104.93, "HSE06": 105.07, "PBEsol": 105.01}}, "standard_deviation_of_those_atoms'_levels_in_r²SCAN_eV": {"Si": 0.14}, "electronic_permittivity_in_the_slab's_middle_in_r²SCAN": 11.3, "change_of_the_vacuum_level_from_the_clean_face's_in_r²SCAN_eV": -0.14}, "lines": [{"line": "Al 2p3/2", "atom": "Al1", "which_is": "Al in C2H6Al, bonded to 2 C, and to Cl of the surface", "atoms_like_it_with_itself": 1, "bond_lengths_ang": {"C": [1.94, 1.94], "surface Cl": [2.12]}, "height_over_the_clean_face's_outermost_heavy_atom_ang": 2.8, "binding_energy_eV": {"r²SCAN": 79.32, "HSE06": 79.33, "PBEsol": 79.18}, "shifts": [{"from": "free AlMe3's Al bonded to 3 C", "eV": {"r²SCAN": -0.02, "HSE06": 0.03, "PBEsol": -0.14}, "initial-state_part_in_r²SCAN_eV": 1.22, "final-state_part_in_r²SCAN_eV": -1.24}], "in_r²SCAN": {"bader_charge_without_and_with_the_hole_e": [2.27, 2.3], "species'_gain_of_bader_electrons_with_the_hole": 0.34, "correction_for_the_hole's_images_already_included_eV": 3.42}}, {"line": "C 1s", "atom": "C2", "which_is": "C in CH3, bonded to 3 H, and to Si of the surface", "atoms_like_it_with_itself": 1, "bond_lengths_ang": {"H": [1.09, 1.09, 1.09], "surface Si": [1.88]}, "height_over_the_clean_face's_outermost_heavy_atom_ang": -0.1, "binding_energy_eV": {"r²SCAN": 289.4, "HSE06": 289.46, "PBEsol": 289.36}, "shifts": [{"from": "free AlMe3's C bonded to 3 H and Al", "eV": {"r²SCAN": -0.05, "HSE06": -0.02, "PBEsol": -0.18}, "initial-state_part_in_r²SCAN_eV": 2.05, "final-state_part_in_r²SCAN_eV": -2.1}], "in_r²SCAN": {"bader_charge_without_and_with_the_hole_e": [-0.79, -1.47], "species'_gain_of_bader_electrons_with_the_hole": 0.31, "correction_for_the_hole's_images_already_included_eV": 2.87}}, {"line": "C 1s", "atom": "C3", "which_is": "C in C2H6Al, bonded to 3 H and Al", "atoms_like_it_with_itself": 2, "bond_lengths_ang": {"H": [1.09, 1.09, 1.09], "Al": [1.94]}, "height_over_the_clean_face's_outermost_heavy_atom_ang": 3.2, "binding_energy_eV": {"r²SCAN": 288.84, "HSE06": 288.9, "PBEsol": 288.9}, "shifts": [{"from": "free AlMe3's C bonded to 3 H and Al", "eV": {"r²SCAN": -0.61, "HSE06": -0.58, "PBEsol": -0.65}, "initial-state_part_in_r²SCAN_eV": 0.51, "final-state_part_in_r²SCAN_eV": -1.12}], "in_r²SCAN": {"bader_charge_without_and_with_the_hole_e": [-0.7, -1.39], "species'_gain_of_bader_electrons_with_the_hole": 0.14, "correction_for_the_hole's_images_already_included_eV": 3.52}}, {"line": "Si 2p3/2", "atom": "Si4", "which_is": "surface Si bonded to 3 Si, and to C of the species", "atoms_like_it_with_itself": 1, "bond_lengths_ang": {"Si": [2.36, 2.36, 2.41], "species C": [1.88]}, "height_over_the_clean_face's_outermost_heavy_atom_ang": -1.9, "binding_energy_eV": {"r²SCAN": 105.13, "HSE06": 105.27, "PBEsol": 105.18}, "shifts": [{"from": "the substrate's own line", "eV": {"r²SCAN": 0.21, "HSE06": 0.2, "PBEsol": 0.17}, "initial-state_part_in_r²SCAN_eV": -0.01, "final-state_part_in_r²SCAN_eV": 0.22}], "in_r²SCAN": {"bader_charge_without_and_with_the_hole_e": [0.86, -0.65], "correction_for_the_hole's_images_already_included_eV": 2.62}}, {"line": "Cl 2p3/2", "atom": "Cl5", "which_is": "surface Cl bonded to Al of the species", "atoms_like_it_with_itself": 1, "bond_lengths_ang": {"species Al": [2.12]}, "height_over_the_clean_face's_outermost_heavy_atom_ang": 2.6, "binding_energy_eV": {"r²SCAN": 204.22, "HSE06": 204.21, "PBEsol": 204.2}, "in_r²SCAN": {"bader_charge_without_and_with_the_hole_e": [-0.82, 0.01], "correction_for_the_hole's_images_already_included_eV": 3.42}}], "agreement_of_the_functionals": {"shifts_whose_sign_they_agree_on": 2, "shifts_whose_sign_they_disagree_on": 0, "other_shifts_within_0.1_eV_of_zero_in_one_or_more": 2, "their_mean_span": "0.11 eV, or 49% of the shifts' mean size"}, "clean_face's_top_atoms'_binding_energies_in_r²SCAN_eV": ["Cl bonded to Si, 0.0 Å deep: 204.56", "Si bonded to Cl and 3 Si, 1.9 Å deep: 105.80", "Si bonded to 4 Si, 3.2 Å deep: 104.85"], "structure": {"about": "In Å, with z along the outward normal. The atoms with lines are numbered, and the rest of the species and the slab's nearest atoms follow.", "cell_ang": [[10.872, 0.0, 0.0], [0.0, 10.872, 0.0], [0.0, 0.0, 26.0]], "atoms": ["Al1 0.00 0.00 0.00", "C2 0.57 -0.40 -2.87", "C3 1.05 -1.57 0.44", "Si4 0.99 -0.81 -4.66", "Cl5 -2.09 -0.27 -0.21", "C 0.63 1.83 -0.05", "H 0.33 2.34 -0.97", "H 1.72 1.90 0.03", "H 0.21 2.41 0.78", "H 1.07 -1.74 1.52", "H 2.09 -1.48 0.11", "H 0.64 -2.48 -0.01", "H -0.22 0.35 -2.84", "H 1.47 -0.02 -2.38", "H 0.23 -1.32 -2.38", "Si 1.91 0.96 -5.92", "Si -0.78 -1.74 -5.92", "Si 2.70 -2.52 -4.72", "Cl -2.24 2.39 -2.78", "Cl -2.18 -3.01 -2.77", "Cl 3.19 2.37 -2.78", "Cl 0.48 -5.75 -2.77", "Cl 3.18 -3.01 -2.76", "Si 0.50 -3.04 -7.40", "Si 3.22 -0.32 -7.40"]}, "run_times": ["the ground state of a slab in VASP, in PBEsol and then r²SCAN, with its answer to a field (93 atoms): 462 s on 16 vCPUs (Intel Xeon).", "the ground state of a slab in VASP, in PBEsol and then r²SCAN and then HSE06 (93 atoms): 720 s on 16 vCPUs (Intel Xeon).", "a core hole of a slab in VASP, in PBEsol and then r²SCAN, 5 runs (93 atoms): 211 to 381 s each on 16 vCPUs (AMD EPYC, Intel Xeon).", "a core hole of a slab in VASP, in PBEsol and then r²SCAN and then HSE06, 5 runs (93 atoms): 342 to 452 s each on 16 vCPUs (AMD EPYC, Intel Xeon)."]}